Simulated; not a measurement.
{"formula": "Ba3PtSn3", "space_group": "C2/m", "property": "Mössbauer parameters", "of": {"nucleus": "119Sn"}, "method": {"name": "r²SCAN", "program": "dft", "known_error": "In our tests its isomer shifts missed 27 measured ones by 0.12 mm/s on average, and its splittings were typically a quarter off, and too large for tin(II)."}, "notes": ["The parameters are for atoms at rest. Velocities are for the γ ray of 23.87 keV. The splitting has the sign of eQVzz, for the excited level's tabulated quadrupole moment Q of −132 mb (Stone, IAEA, INDC(NDS)-0833, 2021). A site's number counts its element's sites in the structure's order.", "The isomer shift is against CaSnO₃ or SnO₂, from the density at the nucleus by a straight line that is fitted to the measured shifts of 27 sites. How well it ranks similar crystals hasn't been tested.", "Spin–orbit coupling is left out, which can move the gradients at and beside Pt and Sn. In our tests it moved some heavy elements' by next to nothing, and Bi's in Bi₂Se₃ by over half.", "Where the asymmetry is near 1, the signs and Vzz's axis say little."], "structure": {"cell": {"a": 12.485, "b": 4.934, "c": 16.534, "beta": 108.25}, "sites": [["Ba", "4i", 0.0086, 0, 0.387], ["Ba", "4i", 0.1049, 0, 0.9197], ["Ba", "4i", 0.2388, 0, 0.2347], ["Pt", "4i", 0.2803, 0, 0.6132], ["Sn", "4i", 0.3077, 0, 0.4572], ["Sn", "4i", 0.3979, 0, 0.923], ["Sn", "4i", 0.4595, 0, 0.7613]], "relaxed_in": "r²SCAN", "starting_structure": "a calculated one from the Alexandria database"}, "values": {"sites": {"Sn1": {"isomer_shift_mm_per_s": 1.99, "quadrupole_splitting_mm_per_s": 0.84, "Vzz_1e21_V_per_m2": -9.69, "asymmetry": 0.53, "Vzz_axis": "at 35° to its shortest bond (to Pt)"}, "Sn2": {"isomer_shift_mm_per_s": 2.05, "quadrupole_splitting_mm_per_s": 1.62, "Vzz_1e21_V_per_m2": 17.0, "asymmetry": 0.97}, "Sn3": {"isomer_shift_mm_per_s": 1.99, "quadrupole_splitting_mm_per_s": -1.43, "Vzz_1e21_V_per_m2": 17.0, "asymmetry": 0.33, "Vzz_axis": "towards a neighbouring Sn"}}, "mean_isomer_shift_mm_per_s": 2.01}, "ground_state": {"method": "r²SCAN", "program": "dft", "energy_above_hull_meV_per_atom": 79, "magnetic_order": "none"}, "notes_on_the_results": {"notes": ["At Sn2 the asymmetry is so near 1 that the quadrupole splitting and Vzz have no sign.", "By Löwdin's projections, Sn1's valence shell holds 1.45 s and 2.73 p electrons, of which the p orbital along the axis of Vzz holds 0.98 electrons, and the two across it 0.88 each on average; Sn2's valence shell holds 1.38 s and 2.92 p electrons, of which the p orbital along the axis of Vzz holds 1.13 electrons, and the two across it 0.90 each on average; Sn3's valence shell holds 1.39 s and 2.97 p electrons, of which the p orbital along the axis of Vzz holds 0.82 electrons, and the two across it 1.07 each on average. These counts move charge from anions to cations, so they compare only between sites with like neighbours, and to about 0.03 electron. In our tests such counts followed large changes of a gradient, but not always those of about 10%. In a few test crystals an s electron was worth about +3.6 mm/s of shift, and a p electron −0.4."]}, "run_times": {"this_property": ["r²SCAN single point with electric field gradients, 2 runs (14 atoms): 17 s (200 k-points) and 31 s (432 k-points) on 16 vCPUs (AMD EPYC).", "r²SCAN single point (14 atoms, 200 k-points): 29 s on 16 vCPUs (AMD EPYC).", "Together these used 21 vCPU-minutes."]}}